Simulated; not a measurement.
{"formula": "PdCrO2", "space_group": "R-3m", "property": "relaxed structure and ground state", "method": {"name": "r²SCAN+D4", "program": "dft", "in_general": "The crystal is relaxed with density functional theory in a plane-wave PAW code, using r²SCAN+D4, with spin. That is r²SCAN, a meta-GGA functional, with the D4 correction for dispersion forces. DFT starts from a learned potential's guess (PET-MAD or PET-OMat) where that lies near the starting structure, and from the starting structure too where the guess goes far. A few collinear magnetic orders are tried wherever a moment survives, and the relaxation keeps the starting symmetry unless such an order lowers it. All this is at 0 K, for perfectly ordered crystals, without zero-point energy, spin–orbit coupling or a Hubbard U. D4 adds an attraction between pairs of atoms, whose strength goes by their elements, their numbers of neighbours and their estimated charges, and a term for triples. For many elements the pairs' strength can change abruptly with the number of neighbours, which put steps of up to 40 meV per atom in the energies of their measured crystals as we scaled the cells. Such steps turned up with Be, Na, Mg, K, Ca, Cr, Mn, Fe, Co, Ni, Rb, Sr, Tc, Ru, Pd, In, Sn, Cs, Ba, Eu, Re, Os, Tl and Pb, though seldom with some of them. Smaller ones, of up to about 7 meV per atom, also turned up with some of the other elements, most often Mo and W.", "caveats": ["In our tests, without D4, r²SCAN made most magnetic metals' net moments too large, a few by over half. A weak moment can be several times too large, and even a large one may not be real.", "The ground state's runs didn't search the filling of the open d or f shell, so a state of lower energy, perhaps with a gap, may have been missed."]}, "notes": ["In our tests, without D4, r²SCAN made most magnetic metals' net moments too large, a few by over half. A weak moment can be several times too large, and even a large one may not be real.", "The dispersion term of r²SCAN+D4 can change abruptly with an atom's number of neighbours. As we scaled measured crystals' cells, this put steps of up to 41 meV per atom in the energies of some with Cr, and of up to 23 meV per atom in the energies of some with Pd. We didn't check this crystal or its elements' references for such a step. One could make its cell and energy wrong."], "caution": "Some of these results are doubtful; see the notes after them.", "structure": {"cell": {"a": 2.978, "c": 18.023}, "sites": [["Pd", "3a", 0, 0, 0], ["Cr", "3b", 0, 0, 0.5], ["O", "6c", 0, 0, 0.1119]], "relaxed_in": "r²SCAN+D4", "starting_structure": "a calculated one from the Materials Project", "before_relaxation": {"space_group": "R-3m", "cell": {"a": 2.944, "c": 18.058}, "sites": [["Pd", "3a", 0, 0, 0], ["Cr", "3b", 0, 0, 0.5], ["O", "6c", 0, 0, 0.1113]]}}, "values": {"volume_Å3_per_atom": 11.53, "density_g_per_cm3": 6.85, "formation_energy_eV_per_atom": -1.741, "band_gap_eV": 0.0, "magnetic_order": "antiferromagnetic", "net_spin_moment_μB_per_formula_unit": 0.0, "largest_atomic_spin_moment_μB": 2.37}, "notes_on_the_results": {"notes": ["Relaxed PdCrO₂: space group R-3m, 4 atoms in the primitive cell, 11.53 Å³ per atom, 6.85 g/cm³", "Neighbours: Pd has 2 O at 2.02 Å (180° apart) and 6 Pd at 2.98 Å. Cr has 6 O at 1.98 Å [CrO₆ octahedron, angles 83 to 97°]. O has 3 Cr at 1.98 Å and 1 Pd at 2.02 Å. The shortest Cr–Cr distance is 2.98 Å and Pd–Cr 3.46 Å.", "Formation energy: −1.741 eV per atom, from fcc Pd (space group Fm-3m, ferromagnetic in r²SCAN+D4, unlike the real metal; the moments lower it by about 10 meV per atom), antiferromagnetic bcc Cr (space group Im-3m) and O₂ molecules.", "Magnetism: antiferromagnetic, with no net moment. Spins are opposed in 2/3 of the Cr–Cr pairs at 2.98 Å. The spins form alternating (101) layers, 2.6 Å apart. The moments within atomic spheres, whose radii are about 0.4 of each atom's shortest bond and so grow with it, are Cr ±2.37 μB.", "This is the lowest state found from 11 collinear starts. On the structure relaxed from parallel spins, rougher runs with fewer k-points give the states these energies in meV per Cr, by the share of Cr–Cr pairs that are opposed: 2/3 at 2.98 Å, 1/3 at 5.16 Å and 1/3 at 6.23 Å, −13.0; 2/3 at 2.98 Å, 1/3 at 5.16 Å and 2/3 at 6.23 Å, −12.3; 1/3 at 2.98 Å, 2/3 at 5.16 Å and 1/6 at 6.23 Å, −7.8; this order (2/3 at 2.98 Å, 2/3 at 5.16 Å and 1/3 at 6.23 Å), −4.1; parallel, 0. With each relaxed and with the full k-points, this state lies 16.4 meV per Cr below parallel spins. The order that is lowest in the list ends 0.1 meV per Cr above this one. The list leaves out further states, from −0.3 up.", "By our own fit to the orders' energies, the couplings compete. So a non-collinear order, which this search leaves out, is likely to be lower.", "This order strains the crystal by up to 0.7%, which is averaged out in the structure above.", "Band gap (r²SCAN+D4): none, so it is a metal. Its electrons could fill whole bands, but these overlap the next by at least 1.62 eV. The density of states at the Fermi level, averaged over about 0.1 eV, is 0.13 per eV per atom."]}, "run_times": {"this_calculation": ["r²SCAN+D4 single point, 9 runs: from 3 s (4 atoms, 400 k-points, light settings) to 7 s (8 atoms, 200 k-points, spin-polarised, light settings) on 4 vCPUs (AMD EPYC), summing to 43 s.", "r²SCAN+D4 single point, 9 runs (spin-polarised): from 4 s (16 atoms, 100 k-points, light settings) to 42 s (16 atoms, 1,568 k-points) on 16 vCPUs, summing to 2.4 min.", "r²SCAN+D4 relaxation (4 atoms, 1,024 k-points, spin-polarised, 6 steps): 11 s on 4 vCPUs (AMD EPYC).", "r²SCAN+D4 relaxation, 4 runs (spin-polarised): from 16 s (16 atoms, 216 k-points, 6 steps) to 21 s (16 atoms, 210 k-points, 6 steps) on 16 vCPUs (AMD EPYC), summing to 75 s.", "r²SCAN+D4 single point with band energies (8 atoms, 1,080 k-points, bands at 614 k-points, spin-polarised): 16 s on 16 vCPUs (AMD EPYC).", "Together these used 65 vCPU-minutes."]}}